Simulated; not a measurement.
{"material": "amorphous Al₀.₈Si₀.₂O₁.₃₇N₀.₁₅ on GaN", "family": "amorphous insulators on GaN and silicon carbide", "design": {"channel": "GaN", "host": "Al", "guest": "Si", "share": 0.2, "nitrogen": 0.1}, "what": "one periodic stack of amorphous Al₀.₈Si₀.₂O₁.₃₇N₀.₁₅ and GaN(0001), with two interfaces", "formula": "Al40Ga120H18N128O77Si10", "method": "Quenched from the melt with the learned potential PET-MAD, and partly relaxed in r²SCAN with the channel's inner planes held. The barriers use this stack's line-up, HSE06 edges for the channel, and dielectric-dependent PBE0 edges for the vibrating glass. The channel is two mirrored halves, whose backs are capped with hydrogen and face each other across a gap.", "check_against_measurements": {"summary": "Barriers for holes were compared with 18 photoemission values from three groups, mostly of simple oxides on GaN. A change of insulator within one group's values was 0.63 eV off, against 1.03 eV for predicting no change, but among the metal oxides alone it was hardly better than predicting no change. Barriers for electrons failed the same check (1.6 eV off, no better than no change), and oxynitrides, the interface's own dipole and the other properties are unchecked.", "properties": {"barrier for holes": {"bar": "missed, with an error in a change of 0.63 eV, where 0.5 was allowed and predicting no change gives 1.03", "least_change_taken_as_resolved": "0.65 eV"}}, "failed": {"barrier for electrons": "an error in a change of 1.63 eV, against a bar of 0.50 and 1.60 for predicting no change"}}, "known_limit": "Against 12 measured cases on GaN and SiC, ten of this method's conduction edges were within about 0.8 eV, as often high as low. MgO's was about 3 eV too low, and that of an oxide of Al and Ti 1.5 eV too high. So a change in the barrier for electrons between insulators was no better than predicting none.", "caveats": ["By our own rule, a cell is partly crystallised if its cations' strongest Bragg peak is over half a perfect crystal's. Glassy ones have 0.15 to 0.4 of it, and some lie between.", "The hybrid's gaps of these glasses can miss those of real films by about 2 eV either way. Silica's is 9.9 eV against a measured 8.9 (Afanas'ev and Stesmans, 2000), and MgO's barriers on GaN are 2.3 eV for holes and 0.1 for electrons, against a measured 1.2 and 2.8 (Supardan and colleagues, 2019)."], "against_photoemission": "This very pair wasn't compared. In the check's Al₂O₃ on GaN, the insulator's conduction edge over the channel's valence edge is 0.13 eV above the median of 3 series of measurements (whose values span 0.8 eV), and the barrier for holes is within 0.1 eV of the median of 2 series of measurements (whose values span 0.8 eV). Nitrogen moves the valence edge, and this design may miss by another amount.", "quench_ps": 13.8, "partly_crystallised": false, "strongest_bragg_peak_of_the_cations": 0.29, "barriers_ev": {"electrons": 3.416, "holes": 0.447}, "r2scan_gap_at_one_k_point_ev": 0.865, "largest_force_left_ev_angstrom": 0.117, "structure_from_learned_potential": {"lattice_angstrom": [[9.567, 5.524, 0.0], [-9.567, 5.524, 0.0], [0.0, 0.0, 46.403]], "sites_fractional": [["Ga", 0.9944, 0.4996, 0.6023], ["Ga", 0.1683, 0.8417, 0.6056], ["Ga", 0.9991, 0.0022, 0.604], ["Ga", 0.1645, 0.3332, 0.6015], ["Ga", 0.3257, 0.6634, 0.603], ["Ga", 0.3285, 0.1692, 0.6017], ["Ga", 0.508, 0.5044, 0.607], ["Ga", 0.6655, 0.8348, 0.6059], ["Ga", 0.4932, 0.9976, 0.6061], ["Ga", 0.6602, 0.3325, 0.6], ["Ga", 0.8372, 0.6725, 0.6073], ["Ga", 0.8263, 0.1679, 0.6055], ["N", 0.161, 0.669, 0.5902], ["N", 0.3343, 0.0044, 0.5897], ["N", 0.1614, 0.1673, 0.589], ["N", 0.3374, 0.501, 0.5918], ["N", 0.497, 0.8309, 0.5916], ["N", 0.495, 0.3377, 0.5898], ["N", 0.6702, 0.6716, 0.5921], ["N", 0.8308, 0.0031, 0.5923], ["N", 0.6607, 0.1626, 0.59], ["N", 0.8311, 0.5053, 0.5905], ["N", 0.9994, 0.8363, 0.5908], ["N", 0.995, 0.331, 0.5901], ["Ga", 0.1659, 0.6677, 0.5484], ["Ga", 0.3337, 0.9999, 0.5483], ["Ga", 0.1656, 0.166, 0.5475], ["Ga", 0.3352, 0.5006, 0.5488], ["Ga", 0.5002, 0.8336, 0.5491], ["Ga", 0.4988, 0.3344, 0.5479], ["Ga", 0.6677, 0.6675, 0.5495], ["Ga", 0.833, 0.0004, 0.5492], ["Ga", 0.6656, 0.1648, 0.5483], ["Ga", 0.8339, 0.5023, 0.5483], ["Ga", 0.0001, 0.8332, 0.549], ["Ga", 0.9986, 0.3323, 0.5481], ["N", 0.0, 0.5, 0.5349], ["N", 0.1667, 0.8333, 0.5349], ["N", 0.0, 0.0, 0.5349], ["N", 0.1667, 0.3333, 0.5349], ["N", 0.3333, 0.6667, 0.5349], ["N", 0.3333, 0.1667, 0.5349], ["N", 0.5, 0.5, 0.5349], ["N", 0.6667, 0.8333, 0.5349], ["N", 0.5, 0.0, 0.5349], ["N", 0.6667, 0.3333, 0.5349], ["N", 0.8333, 0.6667, 0.5349], ["N", 0.8333, 0.1667, 0.5349], ["Ga", 0.0, 0.5, 0.4927], ["Ga", 0.1667, 0.8333, 0.4927], ["Ga", 0.0, 0.0, 0.4927], ["Ga", 0.1667, 0.3333, 0.4927], ["Ga", 0.3333, 0.6667, 0.4927], ["Ga", 0.3333, 0.1667, 0.4927], ["Ga", 0.5, 0.5, 0.4927], ["Ga", 0.6667, 0.8333, 0.4927], ["Ga", 0.5, 0.0, 0.4927], ["Ga", 0.6667, 0.3333, 0.4927], ["Ga", 0.8333, 0.6667, 0.4927], ["Ga", 0.8333, 0.1667, 0.4927], ["N", 0.1667, 0.6667, 0.4789], ["N", 0.3333, 1.0, 0.4789], ["N", 0.1667, 0.1667, 0.4789], ["N", 0.3333, 0.5, 0.4789], ["N", 0.5, 0.8333, 0.4789], ["N", 0.5, 0.3333, 0.4789], ["N", 0.6667, 0.6667, 0.4789], ["N", 0.8333, 1.0, 0.4789], ["N", 0.6667, 0.1667, 0.4789], ["N", 0.8333, 0.5, 0.4789], ["N", 0.0, 0.8333, 0.4789], ["N", 1.0, 0.3333, 0.4789], ["Ga", 0.1667, 0.6667, 0.4367], ["Ga", 0.3333, 1.0, 0.4367], ["Ga", 0.1667, 0.1667, 0.4367], ["Ga", 0.3333, 0.5, 0.4367], ["Ga", 0.5, 0.8333, 0.4367], ["Ga", 0.5, 0.3333, 0.4367], ["Ga", 0.6667, 0.6667, 0.4367], ["Ga", 0.8333, 1.0, 0.4367], ["Ga", 0.6667, 0.1667, 0.4367], ["Ga", 0.8333, 0.5, 0.4367], ["Ga", 0.0, 0.8333, 0.4367], ["Ga", 1.0, 0.3333, 0.4367], ["N", 0.0, 0.5, 0.423], ["N", 0.1667, 0.8333, 0.423], ["N", 0.0, 0.0, 0.423], ["N", 0.1667, 0.3333, 0.423], ["N", 0.3333, 0.6667, 0.423], ["N", 0.3333, 0.1667, 0.423], ["N", 0.5, 0.5, 0.423], ["N", 0.6667, 0.8333, 0.423], ["N", 0.5, 0.0, 0.423], ["N", 0.6667, 0.3333, 0.423], ["N", 0.8333, 0.6667, 0.423], ["N", 0.8333, 0.1667, 0.423], ["Ga", 0.0, 0.5, 0.3808], ["Ga", 0.1667, 0.8333, 0.3808], ["Ga", 0.0, 0.0, 0.3808], ["Ga", 0.1667, 0.3333, 0.3808], ["Ga", 0.3333, 0.6667, 0.3808], ["Ga", 0.3333, 0.1667, 0.3808], ["Ga", 0.5, 0.5, 0.3808], ["Ga", 0.6667, 0.8333, 0.3808], ["Ga", 0.5, 0.0, 0.3808], ["Ga", 0.6667, 0.3333, 0.3808], ["Ga", 0.8333, 0.6667, 0.3808], ["Ga", 0.8333, 0.1667, 0.3808], ["N", 0.1667, 0.6667, 0.367], ["N", 0.3333, 1.0, 0.367], ["N", 0.1667, 0.1667, 0.367], ["N", 0.3333, 0.5, 0.367], ["N", 0.5, 0.8333, 0.367], ["N", 0.5, 0.3333, 0.367], ["N", 0.6667, 0.6667, 0.367], ["N", 0.8333, 1.0, 0.367], ["N", 0.6667, 0.1667, 0.367], ["N", 0.8333, 0.5, 0.367], ["N", 0.0, 0.8333, 0.367], ["N", 1.0, 0.3333, 0.367], ["H", 0.3333, 1.0, 0.345], ["H", 0.1667, 0.1667, 0.345], ["H", 0.3333, 0.5, 0.345], ["H", 0.5, 0.8333, 0.345], ["H", 0.6667, 0.6667, 0.345], ["H", 0.6667, 0.1667, 0.345], ["H", 0.8333, 0.5, 0.345], ["H", 0.0, 0.8333, 0.345], ["H", 1.0, 0.3333, 0.345], ["Ga", 0.9986, 0.502, 0.0013], ["Ga", 0.1531, 0.8297, 0.9987], ["Ga", 0.9978, 0.0024, 0.0013], ["Ga", 0.1772, 0.3457, 0.0002], ["Ga", 0.3369, 0.6705, 0.9992], ["Ga", 0.3362, 0.1681, 0.9992], ["Ga", 0.5069, 0.5078, 0.9958], ["Ga", 0.6698, 0.84, 0.0013], ["Ga", 0.4975, 0.0023, 0.0013], ["Ga", 0.6646, 0.3363, 0.002], ["Ga", 0.8373, 0.6624, 0.0009], ["Ga", 0.8387, 0.1731, 0.0034], ["N", 0.1685, 0.6691, 0.0123], ["N", 0.3263, 0.9954, 0.0133], ["N", 0.1686, 0.1712, 0.0116], ["N", 0.3429, 0.5081, 0.0136], ["N", 0.5012, 0.8375, 0.0136], ["N", 0.4987, 0.3388, 0.0134], ["N", 0.671, 0.673, 0.0127], ["N", 0.8345, 0.0042, 0.0152], ["N", 0.6672, 0.1669, 0.0143], ["N", 0.8352, 0.4974, 0.0164], ["N", 0.994, 0.8368, 0.0157], ["N", 0.0074, 0.3392, 0.0147], ["Ga", 0.1673, 0.6673, 0.0554], ["Ga", 0.3316, 0.9988, 0.0557], ["Ga", 0.1673, 0.1675, 0.0555], ["Ga", 0.3358, 0.5015, 0.0556], ["Ga", 0.4999, 0.8336, 0.0561], ["Ga", 0.4996, 0.3349, 0.0556], ["Ga", 0.6668, 0.6666, 0.0553], ["Ga", 0.8335, 0.9998, 0.0569], ["Ga", 0.6665, 0.1667, 0.0566], ["Ga", 0.8338, 0.4998, 0.0573], ["Ga", 0.9991, 0.8334, 0.0568], ["Ga", 0.0018, 0.3349, 0.0566], ["N", 0.0, 0.5, 0.0698], ["N", 0.1667, 0.8333, 0.0698], ["N", 0.0, 0.0, 0.0698], ["N", 0.1667, 0.3333, 0.0698], ["N", 0.3333, 0.6667, 0.0698], ["N", 0.3333, 0.1667, 0.0698], ["N", 0.5, 0.5, 0.0698], ["N", 0.6667, 0.8333, 0.0698], ["N", 0.5, 0.0, 0.0698], ["N", 0.6667, 0.3333, 0.0698], ["N", 0.8333, 0.6667, 0.0698], ["N", 0.8333, 0.1667, 0.0698], ["Ga", 0.0, 0.5, 0.1119], ["Ga", 0.1667, 0.8333, 0.1119], ["Ga", 0.0, 0.0, 0.1119], ["Ga", 0.1667, 0.3333, 0.1119], ["Ga", 0.3333, 0.6667, 0.1119], ["Ga", 0.3333, 0.1667, 0.1119], ["Ga", 0.5, 0.5, 0.1119], ["Ga", 0.6667, 0.8333, 0.1119], ["Ga", 0.5, 0.0, 0.1119], ["Ga", 0.6667, 0.3333, 0.1119], ["Ga", 0.8333, 0.6667, 0.1119], ["Ga", 0.8333, 0.1667, 0.1119], ["N", 0.1667, 0.6667, 0.1257], ["N", 0.3333, 1.0, 0.1257], ["N", 0.1667, 0.1667, 0.1257], ["N", 0.3333, 0.5, 0.1257], ["N", 0.5, 0.8333, 0.1257], ["N", 0.5, 0.3333, 0.1257], ["N", 0.6667, 0.6667, 0.1257], ["N", 0.8333, 1.0, 0.1257], ["N", 0.6667, 0.1667, 0.1257], ["N", 0.8333, 0.5, 0.1257], ["N", 0.0, 0.8333, 0.1257], ["N", 1.0, 0.3333, 0.1257], ["Ga", 0.1667, 0.6667, 0.1679], ["Ga", 0.3333, 1.0, 0.1679], ["Ga", 0.1667, 0.1667, 0.1679], ["Ga", 0.3333, 0.5, 0.1679], ["Ga", 0.5, 0.8333, 0.1679], ["Ga", 0.5, 0.3333, 0.1679], ["Ga", 0.6667, 0.6667, 0.1679], ["Ga", 0.8333, 1.0, 0.1679], ["Ga", 0.6667, 0.1667, 0.1679], ["Ga", 0.8333, 0.5, 0.1679], ["Ga", 0.0, 0.8333, 0.1679], ["Ga", 1.0, 0.3333, 0.1679], ["N", 0.0, 0.5, 0.1817], ["N", 0.1667, 0.8333, 0.1817], ["N", 0.0, 0.0, 0.1817], ["N", 0.1667, 0.3333, 0.1817], ["N", 0.3333, 0.6667, 0.1817], ["N", 0.3333, 0.1667, 0.1817], ["N", 0.5, 0.5, 0.1817], ["N", 0.6667, 0.8333, 0.1817], ["N", 0.5, 0.0, 0.1817], ["N", 0.6667, 0.3333, 0.1817], ["N", 0.8333, 0.6667, 0.1817], ["N", 0.8333, 0.1667, 0.1817], ["Ga", 0.0, 0.5, 0.2239], ["Ga", 0.1667, 0.8333, 0.2239], ["Ga", 0.0, 0.0, 0.2239], ["Ga", 0.1667, 0.3333, 0.2239], ["Ga", 0.3333, 0.6667, 0.2239], ["Ga", 0.3333, 0.1667, 0.2239], ["Ga", 0.5, 0.5, 0.2239], ["Ga", 0.6667, 0.8333, 0.2239], ["Ga", 0.5, 0.0, 0.2239], ["Ga", 0.6667, 0.3333, 0.2239], ["Ga", 0.8333, 0.6667, 0.2239], ["Ga", 0.8333, 0.1667, 0.2239], ["N", 0.1667, 0.6667, 0.2377], ["N", 0.3333, 1.0, 0.2377], ["N", 0.1667, 0.1667, 0.2377], ["N", 0.3333, 0.5, 0.2377], ["N", 0.5, 0.8333, 0.2377], ["N", 0.5, 0.3333, 0.2377], ["N", 0.6667, 0.6667, 0.2377], ["N", 0.8333, 1.0, 0.2377], ["N", 0.6667, 0.1667, 0.2377], ["N", 0.8333, 0.5, 0.2377], ["N", 0.0, 0.8333, 0.2377], ["N", 1.0, 0.3333, 0.2377], ["H", 0.3333, 1.0, 0.2597], ["H", 0.1667, 0.1667, 0.2597], ["H", 0.3333, 0.5, 0.2597], ["H", 0.5, 0.8333, 0.2597], ["H", 0.6667, 0.6667, 0.2597], ["H", 0.6667, 0.1667, 0.2597], ["H", 0.8333, 0.5, 0.2597], ["H", 0.0, 0.8333, 0.2597], ["H", 1.0, 0.3333, 0.2597], ["N", 0.3154, 0.7642, 0.6965], ["O", 0.9377, 0.1802, 0.7051], ["O", 0.2435, 0.7359, 0.8894], ["O", 0.9535, 0.4551, 0.9622], ["Al", 0.1487, 0.3218, 0.8875], ["Al", 0.6954, 0.3581, 0.7856], ["Al", 0.9738, 0.8398, 0.9422], ["O", 0.9785, 0.2199, 0.8658], ["Si", 0.141, 0.8861, 0.7758], ["Al", 0.3, 0.797, 0.659], ["Al", 0.119, 0.7857, 0.8871], ["O", 0.5689, 0.529, 0.6465], ["Al", 0.0247, 0.8622, 0.6601], ["Al", 0.7926, 0.4217, 0.9438], ["Al", 0.062, 0.9272, 0.835], ["N", 0.5137, 0.5321, 0.9549], ["O", 0.7214, 0.1978, 0.8715], ["Al", 0.6305, 0.7658, 0.7616], ["N", 0.7073, 0.4858, 0.916], ["O", 0.2779, 0.0299, 0.6942], ["Al", 0.3654, 0.7808, 0.7785], ["O", 0.7668, 0.4266, 0.6839], ["O", 0.6681, 0.8463, 0.6472], ["Al", 0.9116, 0.2763, 0.7766], ["Al", 0.2514, 0.4495, 0.7676], ["Al", 0.6613, 0.2887, 0.895], ["Si", 0.782, 0.5712, 0.8835], ["O", 0.3805, 0.6944, 0.9592], ["O", 0.7912, 0.7457, 0.9369], ["O", 0.0083, 0.2769, 0.8077], ["Si", 0.3675, 0.2248, 0.702], ["O", 0.7838, 0.7243, 0.7638], ["O", 0.1997, 0.4098, 0.8515], ["Al", 0.7831, 0.3261, 0.8434], ["O", 0.0877, 0.8993, 0.913], ["O", 0.0736, 0.3266, 0.7554], ["Si", 0.8382, 0.0237, 0.947], ["O", 0.7986, 0.3034, 0.9188], ["O", 0.3556, 0.1907, 0.7362], ["O", 0.686, 0.8884, 0.8453], ["Al", 0.1329, 0.4672, 0.6557], ["Al", 0.8731, 0.6071, 0.6921], ["O", 0.9771, 0.9756, 0.8631], ["O", 0.4975, 0.8234, 0.9083], ["Al", 0.8994, 0.8415, 0.7348], ["Al", 0.1604, 0.1803, 0.6582], ["O", 0.7372, 0.2632, 0.8095], ["Al", 0.379, 0.5153, 0.8605], ["O", 0.7717, 0.8966, 0.7352], ["O", 0.8933, 0.1772, 0.9639], ["O", 0.2811, 0.601, 0.7837], ["O", 0.4742, 0.4047, 0.6975], ["O", 0.192, 0.4063, 0.9608], ["Al", 0.8589, 0.2056, 0.8944], ["O", 0.7243, 0.6351, 0.6961], ["O", 0.5066, 0.2755, 0.7969], ["O", 0.1257, 0.4694, 0.6928], ["O", 0.9826, 0.8792, 0.6968], ["O", 0.6619, 0.3359, 0.6387], ["Al", 0.6461, 0.6912, 0.6683], ["Al", 0.142, 0.0201, 0.715], ["Al", 0.4428, 0.2981, 0.7642], ["O", 0.0248, 0.0155, 0.6443], ["Si", 0.6761, 0.581, 0.9415], ["O", 0.5581, 0.6013, 0.7423], ["O", 0.3069, 0.1723, 0.6412], ["O", 0.2669, 0.633, 0.6419], ["O", 0.5071, 0.1694, 0.9129], ["O", 0.8257, 0.049, 0.9141], ["O", 0.2858, 0.4487, 0.7292], ["O", 0.0452, 0.6509, 0.6852], ["O", 0.1558, 0.3276, 0.6425], ["O", 0.0056, 0.714, 0.7839], ["Al", 0.1225, 0.0309, 0.8868], ["O", 0.358, 0.1474, 0.9609], ["N", 0.3321, 0.5354, 0.9001], ["Al", 0.5955, 0.3977, 0.6689], ["O", 0.8747, 0.4213, 0.7704], ["O", 0.637, 0.2791, 0.9627], ["N", 0.0747, 0.9376, 0.7489], ["O", 0.4782, 0.4632, 0.8438], ["O", 0.7581, 0.5439, 0.9682], ["Al", 0.6423, 0.9934, 0.6612], ["Si", 0.1576, 0.6315, 0.7052], ["Al", 0.9807, 0.5856, 0.757], ["O", 0.1569, 0.9762, 0.8043], ["Al", 0.4861, 0.8187, 0.7115], ["O", 0.1224, 0.6087, 0.7383], ["O", 0.958, 0.9846, 0.9593], ["O", 0.7824, 0.1363, 0.7575], ["Al", 0.4454, 0.534, 0.7133], ["N", 0.1943, 0.2023, 0.697], ["O", 0.379, 0.4007, 0.7819], ["Al", 0.6963, 0.5658, 0.7378], ["O", 0.6813, 0.9105, 0.9613], ["O", 0.4967, 0.8085, 0.7494], ["O", 0.5125, 0.6858, 0.6916], ["Si", 0.3709, 0.7065, 0.889], ["O", 0.9651, 0.4311, 0.8458], ["O", 0.2713, 0.8651, 0.7695], ["Al", 0.3586, 0.0551, 0.6601], ["O", 0.8874, 0.8002, 0.8253], ["Al", 0.358, 0.532, 0.9402], ["Al", 0.106, 0.3105, 0.7173], ["Si", 0.035, 0.337, 0.8393], ["O", 0.7774, 0.1613, 0.6466], ["O", 0.4913, 0.0024, 0.9587], ["O", 0.0483, 0.7727, 0.9656], ["Si", 0.5497, 0.804, 0.8256], ["O", 0.6232, 0.3955, 0.7513], ["O", 0.7164, 0.4199, 0.8651], ["O", 0.8786, 0.6186, 0.7309], ["O", 0.9716, 0.4426, 0.6417], ["O", 0.7064, 0.5169, 0.8037], ["Al", 0.8017, 0.3329, 0.657], ["O", 0.4628, 0.863, 0.81], ["O", 0.0331, 0.3267, 0.9126], ["Si", 0.4924, 0.1514, 0.9467], ["O", 0.8669, 0.7116, 0.6473], ["N", 0.1896, 0.8727, 0.6458], ["O", 0.6362, 0.9812, 0.6991], ["Al", 0.7921, 0.0653, 0.7254], ["O", 0.4864, 0.2175, 0.6795], ["O", 0.7338, 0.6808, 0.8745], ["O", 0.5945, 0.7292, 0.8], ["O", 0.2034, 0.2042, 0.8945], ["O", 0.9503, 0.6473, 0.8842], ["O", 0.4304, 0.6966, 0.8548], ["Al", 0.5146, 0.4326, 0.8104], ["Al", 0.0174, 0.3486, 0.948], ["Al", 0.8039, 0.8376, 0.8553], ["O", 0.1731, 0.9284, 0.8628], ["Al", 0.5104, 0.8593, 0.9441], ["Al", 0.8379, 0.6867, 0.7968], ["N", 0.4697, 0.968, 0.6472]]}, "structure_after_r2scan": {"lattice_angstrom": [[9.567, 5.524, 0.0], [-9.567, 5.524, 0.0], [0.0, 0.0, 46.403]], "sites_fractional": [["Ga", 0.9934, 0.4955, 0.6034], ["Ga", 0.1647, 0.8352, 0.6064], ["Ga", 0.9981, 0.9989, 0.6048], ["Ga", 0.1634, 0.3295, 0.6017], ["Ga", 0.3251, 0.6604, 0.6033], ["Ga", 0.328, 0.1653, 0.6015], ["Ga", 0.5043, 0.4996, 0.6069], ["Ga", 0.6628, 0.8304, 0.6056], ["Ga", 0.4909, 0.9929, 0.6062], ["Ga", 0.6627, 0.3338, 0.6025], ["Ga", 0.8332, 0.6739, 0.6055], ["Ga", 0.8245, 0.1623, 0.6053], ["N", 0.1596, 0.6643, 0.5904], ["N", 0.3314, 0.999, 0.59], ["N", 0.1608, 0.1643, 0.5891], ["N", 0.3348, 0.4974, 0.5915], ["N", 0.4951, 0.8282, 0.5912], ["N", 0.4965, 0.3337, 0.5903], ["N", 0.6648, 0.6674, 0.5909], ["N", 0.8299, 0.9989, 0.5921], ["N", 0.6597, 0.1624, 0.5908], ["N", 0.8322, 0.5051, 0.5909], ["N", 0.0002, 0.8355, 0.5904], ["N", 0.9935, 0.3273, 0.5902], ["Ga", 0.1655, 0.6672, 0.5488], ["Ga", 0.3333, 0.999, 0.5487], ["Ga", 0.1654, 0.1657, 0.5478], ["Ga", 0.3349, 0.5003, 0.549], ["Ga", 0.4998, 0.8332, 0.5491], ["Ga", 0.4997, 0.3342, 0.5485], ["Ga", 0.6666, 0.6669, 0.5492], ["Ga", 0.8331, 0.9999, 0.5494], ["Ga", 0.6652, 0.1653, 0.549], ["Ga", 0.8339, 0.502, 0.5488], ["Ga", 0.0006, 0.8335, 0.549], ["Ga", 0.9985, 0.3321, 0.5484], ["N", 0.0, 0.5, 0.5349], ["N", 0.1667, 0.8333, 0.5349], ["N", 0.0, 0.0, 0.5349], ["N", 0.1667, 0.3333, 0.5349], ["N", 0.3333, 0.6667, 0.5349], ["N", 0.3333, 0.1667, 0.5349], ["N", 0.5, 0.5, 0.5349], ["N", 0.6667, 0.8333, 0.5349], ["N", 0.5, 0.0, 0.5349], ["N", 0.6667, 0.3333, 0.5349], ["N", 0.8333, 0.6667, 0.5349], ["N", 0.8333, 0.1667, 0.5349], ["Ga", 0.0, 0.5, 0.4927], ["Ga", 0.1667, 0.8333, 0.4927], ["Ga", 0.0, 0.0, 0.4927], ["Ga", 0.1667, 0.3333, 0.4927], ["Ga", 0.3333, 0.6667, 0.4927], ["Ga", 0.3333, 0.1667, 0.4927], ["Ga", 0.5, 0.5, 0.4927], ["Ga", 0.6667, 0.8333, 0.4927], ["Ga", 0.5, 0.0, 0.4927], ["Ga", 0.6667, 0.3333, 0.4927], ["Ga", 0.8333, 0.6667, 0.4927], ["Ga", 0.8333, 0.1667, 0.4927], ["N", 0.1667, 0.6667, 0.4789], ["N", 0.3333, 1.0, 0.4789], ["N", 0.1667, 0.1667, 0.4789], ["N", 0.3333, 0.5, 0.4789], ["N", 0.5, 0.8333, 0.4789], ["N", 0.5, 0.3333, 0.4789], ["N", 0.6667, 0.6667, 0.4789], ["N", 0.8333, 1.0, 0.4789], ["N", 0.6667, 0.1667, 0.4789], ["N", 0.8333, 0.5, 0.4789], ["N", 0.0, 0.8333, 0.4789], ["N", 1.0, 0.3333, 0.4789], ["Ga", 0.1667, 0.6667, 0.4367], ["Ga", 0.3333, 1.0, 0.4367], ["Ga", 0.1667, 0.1667, 0.4367], ["Ga", 0.3333, 0.5, 0.4367], ["Ga", 0.5, 0.8333, 0.4367], ["Ga", 0.5, 0.3333, 0.4367], ["Ga", 0.6667, 0.6667, 0.4367], ["Ga", 0.8333, 1.0, 0.4367], ["Ga", 0.6667, 0.1667, 0.4367], ["Ga", 0.8333, 0.5, 0.4367], ["Ga", 0.0, 0.8333, 0.4367], ["Ga", 1.0, 0.3333, 0.4367], ["N", 0.0, 0.5, 0.423], ["N", 0.1667, 0.8333, 0.423], ["N", 0.0, 0.0, 0.423], ["N", 0.1667, 0.3333, 0.423], ["N", 0.3333, 0.6667, 0.423], ["N", 0.3333, 0.1667, 0.423], ["N", 0.5, 0.5, 0.423], ["N", 0.6667, 0.8333, 0.423], ["N", 0.5, 0.0, 0.423], ["N", 0.6667, 0.3333, 0.423], ["N", 0.8333, 0.6667, 0.423], ["N", 0.8333, 0.1667, 0.423], ["Ga", 0.0, 0.5, 0.3808], ["Ga", 0.1667, 0.8333, 0.3808], ["Ga", 0.0, 0.0, 0.3808], ["Ga", 0.1667, 0.3333, 0.3808], ["Ga", 0.3333, 0.6667, 0.3808], ["Ga", 0.3333, 0.1667, 0.3808], ["Ga", 0.5, 0.5, 0.3808], ["Ga", 0.6667, 0.8333, 0.3808], ["Ga", 0.5, 0.0, 0.3808], ["Ga", 0.6667, 0.3333, 0.3808], ["Ga", 0.8333, 0.6667, 0.3808], ["Ga", 0.8333, 0.1667, 0.3808], ["N", 0.1667, 0.6667, 0.367], ["N", 0.3333, 1.0, 0.367], ["N", 0.1667, 0.1667, 0.367], ["N", 0.3333, 0.5, 0.367], ["N", 0.5, 0.8333, 0.367], ["N", 0.5, 0.3333, 0.367], ["N", 0.6667, 0.6667, 0.367], ["N", 0.8333, 1.0, 0.367], ["N", 0.6667, 0.1667, 0.367], ["N", 0.8333, 0.5, 0.367], ["N", 0.0, 0.8333, 0.367], ["N", 1.0, 0.3333, 0.367], ["H", 0.3333, 1.0, 0.345], ["H", 0.1667, 0.1667, 0.345], ["H", 0.3333, 0.5, 0.345], ["H", 0.5, 0.8333, 0.345], ["H", 0.6667, 0.6667, 0.345], ["H", 0.6667, 0.1667, 0.345], ["H", 0.8333, 0.5, 0.345], ["H", 0.0, 0.8333, 0.345], ["H", 1.0, 0.3333, 0.345], ["Ga", 0.0005, 0.499, 0.0014], ["Ga", 0.152, 0.826, 0.9996], ["Ga", 0.9991, 0.0004, 0.0015], ["Ga", 0.1771, 0.3435, 0.9997], ["Ga", 0.3386, 0.6677, 0.999], ["Ga", 0.3379, 0.1657, 0.9987], ["Ga", 0.508, 0.5052, 0.996], ["Ga", 0.6714, 0.8371, 0.0015], ["Ga", 0.499, 0.9993, 0.0013], ["Ga", 0.6671, 0.3375, 0.0015], ["Ga", 0.8448, 0.6619, 0.9992], ["Ga", 0.8389, 0.1708, 0.0034], ["N", 0.1704, 0.667, 0.0124], ["N", 0.3276, 0.9929, 0.0132], ["N", 0.1705, 0.1699, 0.0113], ["N", 0.3432, 0.5056, 0.0136], ["N", 0.5028, 0.8349, 0.0137], ["N", 0.4997, 0.3357, 0.0134], ["N", 0.6749, 0.6711, 0.0122], ["N", 0.8356, 0.0025, 0.0153], ["N", 0.6679, 0.1655, 0.0144], ["N", 0.8386, 0.4968, 0.0166], ["N", 0.9968, 0.8379, 0.0164], ["N", 0.008, 0.3361, 0.0149], ["Ga", 0.1675, 0.6669, 0.0554], ["Ga", 0.3317, 0.9987, 0.0556], ["Ga", 0.1676, 0.1675, 0.0552], ["Ga", 0.3357, 0.5011, 0.0554], ["Ga", 0.5, 0.8333, 0.0561], ["Ga", 0.4998, 0.3346, 0.0554], ["Ga", 0.6678, 0.6664, 0.0548], ["Ga", 0.8336, 0.9996, 0.0569], ["Ga", 0.6667, 0.1667, 0.0564], ["Ga", 0.834, 0.5, 0.0572], ["Ga", 0.999, 0.8334, 0.0571], ["Ga", 0.0018, 0.3346, 0.0565], ["N", 0.0, 0.5, 0.0698], ["N", 0.1667, 0.8333, 0.0698], ["N", 0.0, 0.0, 0.0698], ["N", 0.1667, 0.3333, 0.0698], ["N", 0.3333, 0.6667, 0.0698], ["N", 0.3333, 0.1667, 0.0698], ["N", 0.5, 0.5, 0.0698], ["N", 0.6667, 0.8333, 0.0698], ["N", 0.5, 0.0, 0.0698], ["N", 0.6667, 0.3333, 0.0698], ["N", 0.8333, 0.6667, 0.0698], ["N", 0.8333, 0.1667, 0.0698], ["Ga", 0.0, 0.5, 0.1119], ["Ga", 0.1667, 0.8333, 0.1119], ["Ga", 0.0, 0.0, 0.1119], ["Ga", 0.1667, 0.3333, 0.1119], ["Ga", 0.3333, 0.6667, 0.1119], ["Ga", 0.3333, 0.1667, 0.1119], ["Ga", 0.5, 0.5, 0.1119], ["Ga", 0.6667, 0.8333, 0.1119], ["Ga", 0.5, 0.0, 0.1119], ["Ga", 0.6667, 0.3333, 0.1119], ["Ga", 0.8333, 0.6667, 0.1119], ["Ga", 0.8333, 0.1667, 0.1119], ["N", 0.1667, 0.6667, 0.1257], ["N", 0.3333, 1.0, 0.1257], ["N", 0.1667, 0.1667, 0.1257], ["N", 0.3333, 0.5, 0.1257], ["N", 0.5, 0.8333, 0.1257], ["N", 0.5, 0.3333, 0.1257], ["N", 0.6667, 0.6667, 0.1257], ["N", 0.8333, 1.0, 0.1257], ["N", 0.6667, 0.1667, 0.1257], ["N", 0.8333, 0.5, 0.1257], ["N", 0.0, 0.8333, 0.1257], ["N", 1.0, 0.3333, 0.1257], ["Ga", 0.1667, 0.6667, 0.1679], ["Ga", 0.3333, 1.0, 0.1679], ["Ga", 0.1667, 0.1667, 0.1679], ["Ga", 0.3333, 0.5, 0.1679], ["Ga", 0.5, 0.8333, 0.1679], ["Ga", 0.5, 0.3333, 0.1679], ["Ga", 0.6667, 0.6667, 0.1679], ["Ga", 0.8333, 1.0, 0.1679], ["Ga", 0.6667, 0.1667, 0.1679], ["Ga", 0.8333, 0.5, 0.1679], ["Ga", 0.0, 0.8333, 0.1679], ["Ga", 1.0, 0.3333, 0.1679], ["N", 0.0, 0.5, 0.1817], ["N", 0.1667, 0.8333, 0.1817], ["N", 0.0, 0.0, 0.1817], ["N", 0.1667, 0.3333, 0.1817], ["N", 0.3333, 0.6667, 0.1817], ["N", 0.3333, 0.1667, 0.1817], ["N", 0.5, 0.5, 0.1817], ["N", 0.6667, 0.8333, 0.1817], ["N", 0.5, 0.0, 0.1817], ["N", 0.6667, 0.3333, 0.1817], ["N", 0.8333, 0.6667, 0.1817], ["N", 0.8333, 0.1667, 0.1817], ["Ga", 0.0, 0.5, 0.2239], ["Ga", 0.1667, 0.8333, 0.2239], ["Ga", 0.0, 0.0, 0.2239], ["Ga", 0.1667, 0.3333, 0.2239], ["Ga", 0.3333, 0.6667, 0.2239], ["Ga", 0.3333, 0.1667, 0.2239], ["Ga", 0.5, 0.5, 0.2239], ["Ga", 0.6667, 0.8333, 0.2239], ["Ga", 0.5, 0.0, 0.2239], ["Ga", 0.6667, 0.3333, 0.2239], ["Ga", 0.8333, 0.6667, 0.2239], ["Ga", 0.8333, 0.1667, 0.2239], ["N", 0.1667, 0.6667, 0.2377], ["N", 0.3333, 1.0, 0.2377], ["N", 0.1667, 0.1667, 0.2377], ["N", 0.3333, 0.5, 0.2377], ["N", 0.5, 0.8333, 0.2377], ["N", 0.5, 0.3333, 0.2377], ["N", 0.6667, 0.6667, 0.2377], ["N", 0.8333, 1.0, 0.2377], ["N", 0.6667, 0.1667, 0.2377], ["N", 0.8333, 0.5, 0.2377], ["N", 0.0, 0.8333, 0.2377], ["N", 1.0, 0.3333, 0.2377], ["H", 0.3333, 1.0, 0.2597], ["H", 0.1667, 0.1667, 0.2597], ["H", 0.3333, 0.5, 0.2597], ["H", 0.5, 0.8333, 0.2597], ["H", 0.6667, 0.6667, 0.2597], ["H", 0.6667, 0.1667, 0.2597], ["H", 0.8333, 0.5, 0.2597], ["H", 0.0, 0.8333, 0.2597], ["H", 1.0, 0.3333, 0.2597], ["N", 0.3221, 0.7481, 0.6971], ["O", 0.9482, 0.1741, 0.7054], ["O", 0.2497, 0.7229, 0.8914], ["O", 0.954, 0.4498, 0.9627], ["Al", 0.1581, 0.3122, 0.8875], ["Al", 0.6941, 0.3164, 0.7851], ["Al", 0.9685, 0.8269, 0.9426], ["O", 0.9867, 0.2073, 0.8658], ["Si", 0.1506, 0.8694, 0.7767], ["Al", 0.2955, 0.788, 0.6604], ["Al", 0.1266, 0.7745, 0.8896], ["O", 0.5571, 0.5162, 0.6453], ["Al", 0.0123, 0.8552, 0.661], ["Al", 0.792, 0.411, 0.9445], ["Al", 0.0723, 0.9115, 0.8372], ["N", 0.5091, 0.5196, 0.9551], ["O", 0.7318, 0.1895, 0.873], ["Al", 0.6482, 0.7626, 0.7622], ["N", 0.7065, 0.4711, 0.9168], ["O", 0.2826, 0.0197, 0.6938], ["Al", 0.3778, 0.7661, 0.779], ["O", 0.7763, 0.3742, 0.6908], ["O", 0.6586, 0.8361, 0.6462], ["Al", 0.9328, 0.2603, 0.7746], ["Al", 0.269, 0.4419, 0.7667], ["Al", 0.6702, 0.2793, 0.8957], ["Si", 0.7892, 0.561, 0.8852], ["O", 0.3816, 0.6873, 0.9592], ["O", 0.7872, 0.73, 0.9382], ["O", 0.0129, 0.2552, 0.8075], ["Si", 0.3745, 0.2161, 0.7019], ["O", 0.8077, 0.7362, 0.768], ["O", 0.2085, 0.3935, 0.8508], ["Al", 0.7929, 0.315, 0.8445], ["O", 0.0942, 0.8894, 0.9156], ["O", 0.0934, 0.3136, 0.755], ["Si", 0.8396, 0.0171, 0.9475], ["O", 0.8091, 0.2962, 0.9203], ["O", 0.3524, 0.1693, 0.7361], ["O", 0.6957, 0.8762, 0.8465], ["Al", 0.1383, 0.4609, 0.6563], ["Al", 0.8655, 0.5508, 0.6995], ["O", 0.9861, 0.9635, 0.8648], ["O", 0.5053, 0.8124, 0.9083], ["Al", 0.9097, 0.8361, 0.7362], ["Al", 0.1649, 0.1756, 0.6586], ["O", 0.7282, 0.2388, 0.813], ["Al", 0.387, 0.5052, 0.8595], ["O", 0.781, 0.8885, 0.7354], ["O", 0.8948, 0.1708, 0.9641], ["O", 0.2948, 0.5865, 0.7854], ["O", 0.4841, 0.3923, 0.7003], ["O", 0.1885, 0.4013, 0.9607], ["Al", 0.8691, 0.1958, 0.8944], ["O", 0.7334, 0.582, 0.686], ["O", 0.5081, 0.2554, 0.7987], ["O", 0.1347, 0.4574, 0.6936], ["O", 0.9825, 0.8741, 0.6982], ["O", 0.6885, 0.3543, 0.6411], ["Al", 0.6693, 0.6816, 0.6644], ["Al", 0.1519, 0.0109, 0.7159], ["Al", 0.4419, 0.2669, 0.7649], ["O", 0.0265, 0.0152, 0.6448], ["Si", 0.6705, 0.5648, 0.9419], ["O", 0.5859, 0.5916, 0.745], ["O", 0.304, 0.16, 0.6407], ["O", 0.2663, 0.6272, 0.642], ["O", 0.5139, 0.1578, 0.913], ["O", 0.8309, 0.0394, 0.9144], ["O", 0.3083, 0.4544, 0.729], ["O", 0.0414, 0.6306, 0.69], ["O", 0.1604, 0.3224, 0.6426], ["O", 0.0164, 0.6969, 0.786], ["Al", 0.1311, 0.0207, 0.8886], ["O", 0.3612, 0.141, 0.9606], ["N", 0.3373, 0.5231, 0.8996], ["Al", 0.6113, 0.4009, 0.6719], ["O", 0.8831, 0.3973, 0.7729], ["O", 0.6383, 0.2663, 0.963], ["N", 0.0867, 0.9191, 0.7493], ["O", 0.492, 0.4583, 0.843], ["O", 0.7476, 0.5253, 0.9692], ["Al", 0.638, 0.9803, 0.661], ["Si", 0.1646, 0.6162, 0.707], ["Al", 0.9877, 0.5643, 0.76], ["O", 0.1591, 0.9565, 0.8056], ["Al", 0.4973, 0.8025, 0.711], ["O", 0.1275, 0.5898, 0.7404], ["O", 0.9558, 0.9736, 0.9599], ["O", 0.792, 0.1256, 0.7572], ["Al", 0.4742, 0.5307, 0.7153], ["N", 0.2035, 0.1963, 0.6972], ["O", 0.3869, 0.3817, 0.7811], ["Al", 0.7033, 0.5375, 0.7547], ["O", 0.6824, 0.9046, 0.9615], ["O", 0.5061, 0.7914, 0.7496], ["O", 0.5483, 0.6822, 0.6934], ["Si", 0.3783, 0.6945, 0.8891], ["O", 0.9753, 0.4174, 0.8449], ["O", 0.282, 0.8497, 0.7713], ["Al", 0.3589, 0.0481, 0.6596], ["O", 0.8977, 0.7752, 0.83], ["Al", 0.3557, 0.5218, 0.9399], ["Al", 0.1216, 0.3024, 0.7163], ["Si", 0.0429, 0.3205, 0.8386], ["O", 0.7744, 0.147, 0.6461], ["O", 0.4895, 0.9914, 0.9588], ["O", 0.0266, 0.7518, 0.9684], ["Si", 0.5614, 0.7952, 0.8259], ["O", 0.6211, 0.3532, 0.7521], ["O", 0.7303, 0.4138, 0.8658], ["O", 0.8668, 0.5884, 0.7367], ["O", 0.9759, 0.4335, 0.6425], ["O", 0.7102, 0.5096, 0.7959], ["Al", 0.8091, 0.3165, 0.6588], ["O", 0.476, 0.8556, 0.8103], ["O", 0.0406, 0.3171, 0.9122], ["Si", 0.4945, 0.1414, 0.9467], ["O", 0.8462, 0.7382, 0.6435], ["N", 0.1766, 0.8554, 0.647], ["O", 0.6418, 0.9707, 0.699], ["Al", 0.7998, 0.0561, 0.7244], ["O", 0.4891, 0.2125, 0.6778], ["O", 0.7399, 0.6707, 0.8772], ["O", 0.6067, 0.7215, 0.8006], ["O", 0.2114, 0.1942, 0.8957], ["O", 0.9572, 0.6362, 0.888], ["O", 0.4372, 0.6867, 0.855], ["Al", 0.5149, 0.4133, 0.8097], ["Al", 0.0126, 0.3421, 0.9468], ["Al", 0.8123, 0.8254, 0.8573], ["O", 0.1833, 0.9175, 0.8654], ["Al", 0.5121, 0.8504, 0.9439], ["Al", 0.8563, 0.6828, 0.7989], ["N", 0.4646, 0.9588, 0.6474]]}, "definitions": "The barrier for holes is the channel's valence edge less the insulator's, and that for electrons is the insulator's conduction edge less the channel's. By our own rule, the glass's valence edge passes over one filled level for every 20 anions, which in oxides usually puts it 0.2 to 0.7 eV under the highest, and with nitrogen can put it further. Its conduction edge passes over up to as many empty levels that are spread over fewer than ten atoms.", "run_times": ["r²SCAN and HSE06 on the channel's crystal (4 atoms): 11 s on 16 vCPUs (Intel Xeon).", "melt, quench and vibrations of the glass with PET-MAD, 6 runs (126 atoms): 1,116 to 2,886 s each on 4 vCPUs (AMD EPYC, Intel Xeon).", "r²SCAN relaxation of the glass in the DFT code, 6 runs (126 atoms): 120 to 196 s each on 16 vCPUs (AMD EPYC, Intel Xeon).", "levels of the glass in the DFT code, once with HSE06 and twice with dielectric-dependent PBE0, 6 runs (126 atoms): 139 to 372 s each on 16 vCPUs (AMD EPYC).", "melt and quench of the insulator on the channel with PET-MAD, 10 runs (303 atoms): 729 to 2,901 s each on 16 vCPUs (AMD EPYC, Intel Xeon).", "r²SCAN relaxation of the stack in the DFT code, 10 runs (393 atoms): 311 to 972 s each on 16 vCPUs (AMD EPYC, Intel Xeon)."]}